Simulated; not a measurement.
{"formula": "Y2AgCuO4", "space_group": "P-6m2", "property": "large polarons", "method": {"name": "r²SCAN, by Fröhlich's model and Feynman's solution of it, from the band masses, the Born charges and the vibrations at Γ", "program": "dft", "known_error": "In our tests on six simple semiconductors and halides, the electrons' coupling lay within 20% of the value that follows from measurements in five (listed by Devreese, arXiv:cond-mat/0004497) and was half of it in CuCl (whose measured phonon we took from memory), and holes, edges of d or f bands and compounds of Pb, Bi or Po weren't tested."}, "notes": ["Masses are in electron masses, at the polar phonons' energy from each band edge, and α is the Fröhlich coupling. The model leaves out short-range forces, which can trap a carrier whatever its α.", "The remaining notes are on the crystal's structure and ground state.", "r²SCAN binds monovalent Cu in oxides too weakly against divalent Cu and the metal, by about 0.1 eV for each Cu atom in our test against measurement. So it makes Cu₂O unstable against CuO and Cu, though the real one is stable.", "r²SCAN puts Cu's and Ag's filled d levels too high, so such a compound's gap is typically 0.8 to 1.5 eV too narrow, and can close."], "structure": {"cell": {"a": 3.518, "c": 11.87}, "sites": [["Ag", "1a", 0, 0, 0], ["Y", "2h", "1/3", "2/3", 0.2607], ["Cu", "1f", "2/3", "1/3", 0.5], ["O", "2g", 0, 0, 0.1734], ["O", "2i", "2/3", "1/3", 0.3476]], "relaxed_in": "r²SCAN", "starting_structure": "a calculated one from the Open Quantum Materials Database"}, "values": {"electron_frohlich_coupling": 1.79, "electron_polaron_binding_meV": 105, "electron_polaron_mass_m_e": 1.3, "hole_frohlich_coupling": 4.04, "hole_polaron_binding_meV": 251, "hole_polaron_mass_m_e": null, "mean_longitudinal_polar_phonon_meV": 57}, "ground_state": {"method": "r²SCAN", "program": "dft", "energy_above_hull_meV_per_atom": 76, "magnetic_order": "none"}, "notes_on_the_results": {"notes": ["ε∞ is 4.63 and ε₀ is 10.1, and 1/ε∞ − 1/ε₀, as a mean over directions, is 0.116. The longitudinal polar modes that screen most lie between 45 and 79 meV.", "Electrons, at Γ: the conductivity mass is 0.92, and α uses ⟨√m⟩² = 0.96. Summed over the polar modes, α is 1.79, and with a mean phonon of 57 meV the length √(ħ/2mω) is 8.3 Å. The polaron is bound by 105 meV, and its mass is 1.3.", "Holes, at H: the conductivity mass is 3.9, and α uses ⟨√m⟩² = 5.2. Summed over the polar modes, α is 4.04, and with a mean phonon of 59 meV the length √(ħ/2mω) is 3.5 Å. The polaron is bound by 251 meV, and its mass is 22. With the band's anisotropy, the coupling is taken to add to the polaron's mass as α = 5.70 would in a round band. By direction and band, the masses run from about 2.6 to 65 or more, so one mass stands for them only roughly. The polaron's mass counts as no value, since at so strong a coupling it rises steeply with any error in α, and the carrier may trap itself."]}, "run_times": {"this_property": ["r²SCAN DFPT Γ-point phonons, permittivity and Born charges with their ground state (8 atoms, 192 k-points, further k-points of its own for the field's response): 37 s on 16 vCPUs (Intel Xeon).", "r²SCAN single point with band energies, 6 runs (8 atoms, 98 k-points): from 5 s (bands at 1 k-point) to 10 s (bands at 14 k-points) on 4 vCPUs, summing to 46 s.", "Together these used 13 vCPU-minutes."]}}